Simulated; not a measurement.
{"material": "Re(0001) on CaZrO₃(001) (orthorhombic perovskite structure)", "family": "metal films on oxides and halides", "design": {"metal": "Re(0001)", "substrate": "CaZrO3(001)"}, "interface": "Re(0001) on CaZrO₃(001) (orthorhombic perovskite structure)", "metal_structure": "hcp", "model": "A clean film on a clean face, at 0 K. It is strained to a common cell with at least six of its atoms to a layer, and never to a smaller one or a multiple of that, even where the two lattices match, so it usually meets the face at many different sites. The work of adhesion is the work to part them, or twice the metal's surface energy if that is less. The contact angle follows from it by the Young–Dupré equation.", "method": "r²SCAN+rVV10 with PAW at 450 eV, in the DFT code. The learned potential PET-MAD searched for the face's reconstruction and the film's placing, and DFT relaxed the lowest that it found, with the ceramic's lower half held and the film's outer layers rigid. There is no dipole correction. Each material's crystal and surface energy, and an insulator's band edges, were calculated once beforehand, and aren't among this design's timed runs.", "check_against_measurements": {"summary": "The work of adhesion was compared with published wetting, mostly read at second hand (Harding 1970, Ogino 1973, Li 1992, Gladkikh 2015, and others). Nearly all is of liquid drops, whose works were divided by 0.78, the median ratio of the liquids' measured tensions to the calculated surface energies. On 46 pairs, changes were 0.73 J/m² off, against 0.84 for predicting none, but changes of substrate alone were no better than predicting none, and Fe, Co and Ni on silica came out about 1 J/m² too low. So the least change is supported only for a change of metal. A single contact angle, fitted to all pairs, does better, at 0.60. Pairs that reacted in the laboratory were left out, though some are allowed here, such as Ti on MgO. The angle was not scored, and the height and the barrier are unchecked. Three pairs that were found later, on Y₂O₃ and BaTiO₃, were missed by 0.4 to 0.6 J/m², and leave those figures nearly as they are. Only 16 of the listed crystals were compared, so the rest are unchecked, as are films of Sb, Bi and compounds.", "properties": {"work of adhesion": {"bar": "missed, with an error in a change of 0.73 J/m² where at most 0.45 was allowed, and 73% of signs right where 80% were needed", "least_change_taken_as_resolved": "0.8 J/m²"}}, "failed": {"a work of adhesion's change between two substrates": "an error in a change of 0.68 J/m², against a bar of 0.45 and 0.60 for predicting no change"}}, "work_of_adhesion_J_per_m2": 1.68, "work_to_part_J_per_m2": 1.68, "work_to_part_before_sides_relax_J_per_m2": 2.73, "work_to_part_by_PET_MAD_J_per_m2": 1.45, "given_back_as_sides_relax_J_per_m2": {"film": 0.19, "ceramic": 0.87}, "contact_angle_degrees": 119, "metal_surface_energy_J_per_m2": 3.21, "ceramic_surface_energy_mean_of_both_faces_J_per_m2": 1.5, "first_layer_above_highest_ceramic_atom_angstrom": 1.55, "first_layer_to_nearest_ceramic_atom": {"Re–O": {"least_angstrom": 2.0, "mean_angstrom": 2.61, "film_atoms": 14, "film_atoms_near_the_least": 9, "near_means_within_angstrom": 0.35}, "Re–Ca": {"least_angstrom": 3.05, "mean_angstrom": 3.53, "film_atoms": 14, "film_atoms_near_the_least": 6, "near_means_within_angstrom": 0.35}, "Re–Zr": {"least_angstrom": 2.89, "mean_angstrom": 3.45, "film_atoms": 14, "film_atoms_near_the_least": 7, "near_means_within_angstrom": 0.35}}, "in_the_top_angstrom_of_a_cell_of_the_bare_face": "4 O, 2 Ca and 2 Zr", "area_angstrom2": 92.0, "film_principal_strains": [0.0483, -0.0448], "angle_as_laid_between_film_shortest_in_plane_bond_and_face_shortest_repeat_degrees": 24.8, "k_mesh": [3, 3, 1], "electron_barrier_with_HSE06_edges_eV": 1.62, "ceramic_HSE06_gap_on_its_mesh_eV": 5.66, "barrier_range_over_the_middle_atoms_eV": 0.73, "barrier_definition": "The bulk's HSE06 conduction edge, lined up on the electrostatic potential at the slab's middle atoms, less the slab's r²SCAN+rVV10 Fermi level. The range is the span of those atoms' line-ups. That span is between single sites of a thin, relaxed slab, and isn't the mean's error. In 173 test designs the innermost atoms alone moved the mean by at most about 0.25 eV.", "bulk_HSE06_and_r2SCAN_edges_seconds_on_16_CPUs": 69, "crystals": ["CaZrO₃ is indexed in Pnma, with a = 5.755 Å, b = 7.991 Å, c = 5.565 Å, as DFT relaxed it. It started from the Crystallography Open Database's entry 1532747, which PET-MAD relaxed first."], "structure_relaxed_by_PET_MAD": {"cell_angstrom": [[5.755, 7.991, 0.0], [-5.755, 7.991, 0.0], [0.0, 0.0, 29.655]], "elements": ["O", "O", "O", "O", "O", "O", "Ca", "Ca", "Zr", "Zr", "Zr", "Zr", "Ca", "Ca", "O", "O", "O", "O", "O", "O", "O", "O", "O", "O", "O", "O", "Ca", "Ca", "Zr", "Zr", "Zr", "Zr", "Ca", "Ca", "O", "O", "O", "O", "O", "O", "O", "O", "O", "O", "O", "O", "Ca", "Ca", "Zr", "Zr", "Zr", "Zr", "Ca", "Ca", "O", "O", "O", "O", "O", "O", "O", "O", "O", "O", "O", "O", "Ca", "Ca", "Zr", "Zr", "Zr", "Zr", "Ca", "Ca", "O", "O", "O", "O", "O", "O", "Re", "Re", "Re", "Re", "Re", "Re", "Re", "Re", "Re", "Re", "Re", "Re", "Re", "Re", "Re", "Re", "Re", "Re", "Re", "Re", "Re", "Re", "Re", "Re", "Re", "Re", "Re", "Re", "Re", "Re", "Re", "Re", "Re", "Re", "Re", "Re", "Re", "Re", "Re", "Re", "Re", "Re", "Re", "Re", "Re", "Re", "Re", "Re", "Re", "Re", "Re", "Re", "Re", "Re", "Re", "Re"], "positions_angstrom": [[-0.846, 11.922, 5.5], [-0.846, 3.932, 5.5], [-0.846, 8.054, 5.5], [4.909, 8.054, 5.5], [2.657, 5.993, 5.687], [-3.098, 5.993, 5.687], [0.242, 1.998, 6.229], [0.242, 9.988, 6.229], [-2.593, 7.918, 6.335], [3.162, 7.918, 6.335], [-2.593, 12.058, 6.335], [-2.593, 4.067, 6.335], [0.3, 13.984, 6.01], [0.3, 5.993, 6.01], [-3.128, 9.988, 6.313], [2.628, 9.988, 6.313], [1.221, 4.354, 7.431], [1.221, 12.345, 7.431], [1.222, 7.632, 7.431], [-4.534, 7.632, 7.431], [-1.828, 12.348, 8.133], [-1.828, 4.357, 8.133], [3.927, 7.628, 8.133], [-1.828, 7.628, 8.133], [-0.276, 9.988, 8.465], [-0.276, 1.998, 8.465], [2.573, 5.993, 9.084], [-3.182, 5.993, 9.084], [-5.693, 7.994, 9.065], [0.063, 7.994, 9.065], [0.062, 3.992, 9.065], [0.062, 11.983, 9.065], [-2.555, 9.988, 9.221], [3.201, 9.988, 9.221], [0.223, 5.993, 9.666], [0.223, 13.984, 9.666], [1.729, 3.535, 10.206], [1.729, 11.525, 10.206], [-4.026, 8.452, 10.206], [1.729, 8.452, 10.206], [-1.138, 11.553, 10.814], [-1.149, 3.516, 10.795], [-1.145, 8.455, 10.819], [4.606, 8.447, 10.82], [3.106, 6.001, 11.343], [-2.624, 5.998, 11.341], [0.279, 2.0, 11.858], [0.283, 10.014, 11.817], [-2.887, 8.001, 11.89], [2.927, 7.998, 11.908], [-2.883, 11.988, 11.888], [-2.834, 3.986, 11.901], [-0.254, 13.948, 11.933], [-0.246, 5.972, 11.961], [-3.101, 10.001, 12.45], [2.61, 9.98, 12.464], [1.114, 4.387, 12.944], [1.178, 12.422, 13.018], [1.183, 7.538, 13.121], [-4.674, 7.592, 12.926], [-1.624, 12.429, 13.615], [-1.685, 4.397, 13.576], [3.991, 7.586, 13.684], [-1.719, 7.638, 13.631], [-0.122, 10.014, 14.144], [-0.375, 1.968, 14.089], [2.578, 5.923, 14.612], [-2.892, 5.973, 14.697], [-5.668, 7.998, 14.743], [-0.041, 7.993, 14.702], [0.001, 3.89, 14.777], [0.102, 12.061, 14.73], [-2.538, 10.155, 14.645], [3.088, 9.859, 14.67], [0.102, 5.95, 15.206], [0.695, 14.02, 15.269], [1.929, 3.836, 15.359], [1.938, 11.589, 15.765], [-3.909, 8.661, 15.424], [1.74, 8.234, 16.014], [-0.969, 15.89, 17.546], [-0.573, 18.636, 17.527], [-2.61, 20.368, 17.427], [-4.734, 22.103, 17.433], [1.917, 19.836, 17.377], [-0.173, 21.623, 17.348], [-2.204, 23.319, 17.594], [1.524, 16.994, 17.399], [2.37, 22.802, 17.564], [0.218, 24.468, 17.507], [-1.71, 26.177, 17.639], [2.708, 25.508, 17.684], [0.685, 27.314, 17.485], [4.308, 20.996, 17.599], [0.644, 15.665, 19.584], [1.039, 18.532, 19.614], [-1.015, 20.256, 19.649], [-3.096, 21.904, 19.639], [3.469, 19.681, 19.736], [1.418, 21.352, 19.547], [-0.621, 23.058, 19.63], [-2.692, 24.807, 19.708], [3.908, 22.547, 19.739], [1.837, 24.215, 19.758], [-0.192, 25.96, 19.711], [-1.424, 17.383, 19.735], [-3.484, 19.145, 19.689], [0.201, 28.807, 19.626], [-0.936, 15.861, 21.93], [-0.525, 18.715, 21.93], [-2.58, 20.427, 21.93], [-4.636, 22.14, 21.93], [1.942, 19.856, 21.93], [-0.114, 21.569, 21.93], [-2.169, 23.281, 21.93], [1.531, 17.003, 21.93], [2.353, 22.71, 21.93], [0.298, 24.423, 21.93], [-1.758, 26.135, 21.93], [2.764, 25.564, 21.93], [0.709, 27.277, 21.93], [4.408, 20.998, 21.93], [0.572, 15.671, 24.155], [0.983, 18.525, 24.155], [-1.073, 20.237, 24.155], [-3.128, 21.949, 24.155], [3.449, 19.666, 24.155], [1.394, 21.379, 24.155], [-0.662, 23.091, 24.155], [-2.717, 24.803, 24.155], [3.86, 22.52, 24.155], [1.805, 24.232, 24.155], [-0.251, 25.945, 24.155], [-1.484, 17.383, 24.155], [-3.539, 19.096, 24.155], [0.16, 28.799, 24.155]]}, "structure_relaxed_by_DFT": {"cell_angstrom": [[5.755, 7.991, 0.0], [-5.755, 7.991, 0.0], [0.0, 0.0, 29.655]], "elements": ["O", "O", "O", "O", "O", "O", "Ca", "Ca", "Zr", "Zr", "Zr", "Zr", "Ca", "Ca", "O", "O", "O", "O", "O", "O", "O", "O", "O", "O", "O", "O", "Ca", "Ca", "Zr", "Zr", "Zr", "Zr", "Ca", "Ca", "O", "O", "O", "O", "O", "O", "O", "O", "O", "O", "O", "O", "Ca", "Ca", "Zr", "Zr", "Zr", "Zr", "Ca", "Ca", "O", "O", "O", "O", "O", "O", "O", "O", "O", "O", "O", "O", "Ca", "Ca", "Zr", "Zr", "Zr", "Zr", "Ca", "Ca", "O", "O", "O", "O", "O", "O", "Re", "Re", "Re", "Re", "Re", "Re", "Re", "Re", "Re", "Re", "Re", "Re", "Re", "Re", "Re", "Re", "Re", "Re", "Re", "Re", "Re", "Re", "Re", "Re", "Re", "Re", "Re", "Re", "Re", "Re", "Re", "Re", "Re", "Re", "Re", "Re", "Re", "Re", "Re", "Re", "Re", "Re", "Re", "Re", "Re", "Re", "Re", "Re", "Re", "Re", "Re", "Re", "Re", "Re", "Re", "Re"], "positions_angstrom": [[-0.846, 11.922, 5.5], [-0.846, 3.932, 5.5], [-0.846, 8.054, 5.5], [4.909, 8.054, 5.5], [2.657, 5.993, 5.687], [-3.098, 5.993, 5.687], [0.242, 1.998, 6.229], [0.242, 9.988, 6.229], [-2.593, 7.918, 6.335], [3.162, 7.918, 6.335], [-2.593, 12.058, 6.335], [-2.593, 4.067, 6.335], [0.3, 13.984, 6.01], [0.3, 5.993, 6.01], [-3.128, 9.988, 6.313], [2.628, 9.988, 6.313], [1.221, 4.354, 7.431], [1.221, 12.345, 7.431], [1.222, 7.632, 7.431], [-4.534, 7.632, 7.431], [-1.828, 12.348, 8.133], [-1.828, 4.357, 8.133], [3.927, 7.628, 8.133], [-1.828, 7.628, 8.133], [-0.276, 9.988, 8.465], [-0.276, 1.998, 8.465], [2.573, 5.993, 9.084], [-3.182, 5.993, 9.084], [-5.693, 7.994, 9.065], [0.063, 7.994, 9.065], [0.062, 3.992, 9.065], [0.062, 11.983, 9.065], [-2.555, 9.988, 9.221], [3.201, 9.988, 9.221], [0.223, 5.993, 9.666], [0.223, 13.984, 9.666], [1.729, 3.535, 10.206], [1.729, 11.525, 10.206], [-4.026, 8.452, 10.206], [1.729, 8.452, 10.206], [-1.139, 11.544, 10.793], [-1.141, 3.506, 10.777], [-1.136, 8.464, 10.801], [4.622, 8.451, 10.811], [3.115, 6.001, 11.327], [-2.61, 5.996, 11.324], [0.312, 2.015, 11.839], [0.3, 10.024, 11.793], [-2.861, 8.0, 11.887], [2.937, 8.001, 11.896], [-2.872, 11.991, 11.892], [-2.813, 3.987, 11.89], [-0.265, 13.963, 11.928], [-0.248, 5.965, 11.974], [-3.079, 9.996, 12.454], [2.614, 9.977, 12.445], [1.11, 4.382, 12.916], [1.171, 12.42, 12.96], [1.209, 7.508, 13.089], [-4.65, 7.58, 12.914], [-1.641, 12.442, 13.603], [-1.712, 4.366, 13.586], [4.015, 7.564, 13.656], [-1.7, 7.597, 13.607], [-0.14, 9.998, 14.103], [-0.345, 1.966, 14.06], [2.558, 5.941, 14.571], [-2.962, 5.972, 14.674], [-5.68, 7.993, 14.672], [-0.004, 7.976, 14.659], [0.031, 3.89, 14.77], [0.123, 12.04, 14.654], [-2.513, 10.129, 14.654], [3.095, 9.944, 14.647], [0.071, 5.937, 15.163], [0.586, 14.01, 15.218], [1.967, 3.849, 15.313], [1.906, 11.635, 15.694], [-3.847, 8.543, 15.401], [1.741, 8.28, 15.96], [-0.959, 15.883, 17.564], [-0.532, 18.645, 17.525], [-2.642, 20.362, 17.473], [-4.734, 22.07, 17.46], [1.921, 19.881, 17.34], [-0.146, 21.623, 17.384], [-2.221, 23.332, 17.64], [1.45, 16.947, 17.305], [2.338, 22.793, 17.562], [0.21, 24.497, 17.489], [-1.765, 26.169, 17.687], [2.724, 25.509, 17.644], [0.665, 27.293, 17.488], [4.307, 21.023, 17.623], [0.63, 15.648, 19.569], [1.064, 18.552, 19.564], [-1.016, 20.269, 19.604], [-3.108, 21.902, 19.642], [3.461, 19.723, 19.7], [1.419, 21.382, 19.582], [-0.628, 23.075, 19.618], [-2.73, 24.794, 19.684], [3.897, 22.548, 19.709], [1.814, 24.243, 19.661], [-0.218, 25.971, 19.691], [-1.407, 17.4, 19.689], [-3.5, 19.113, 19.628], [0.204, 28.806, 19.63], [-0.979, 15.863, 21.918], [-0.568, 18.717, 21.918], [-2.624, 20.429, 21.918], [-4.679, 22.142, 21.918], [1.898, 19.859, 21.918], [-0.157, 21.571, 21.918], [-2.212, 23.283, 21.918], [1.487, 17.005, 21.918], [2.31, 22.712, 21.918], [0.254, 24.425, 21.918], [-1.802, 26.137, 21.918], [2.721, 25.566, 21.918], [0.665, 27.279, 21.918], [4.365, 21.0, 21.918], [0.528, 15.673, 24.143], [0.939, 18.527, 24.143], [-1.116, 20.239, 24.143], [-3.172, 21.952, 24.143], [3.406, 19.668, 24.143], [1.35, 21.381, 24.143], [-0.705, 23.093, 24.143], [-2.761, 24.805, 24.143], [3.817, 22.522, 24.143], [1.761, 24.235, 24.143], [-0.294, 25.947, 24.143], [-1.527, 17.385, 24.143], [-3.583, 19.098, 24.143], [0.117, 28.801, 24.143]]}, "notes_on_the_results": {"warnings": ["The ceramic's top, from which the height is taken, is at its highest O, and 0.47 Å above the bare face's. Of the atoms in its outer 1 Å, 2 of 8 O have risen by 0.20 to 0.47 Å, 1 of 4 Zr has risen by 0.11 Å, 4 of 8 O have sunk by 0.14 to 0.63 Å and 4 of 4 Ca have sunk by 0.12 to 0.41 Å. The rest have kept their heights within 0.1 Å."]}, "run_times": ["search of a film's placings with PET-MAD (136 atoms): 81 s on 16 vCPUs (Intel Xeon).", "r²SCAN+rVV10 relaxation of a slab, 5 runs (56 to 136 atoms): 75 to 1,023 s each on 16 vCPUs (AMD EPYC, Intel Xeon).", "r²SCAN+rVV10 levels of a slab (136 atoms): 105 s on 16 vCPUs (AMD EPYC)."]}